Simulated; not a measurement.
{"material": "amorphous ZrSiO₄", "defect": "Y in place of Zr", "method": "These results are calculated by density functional theory, in the hybrid HSE06 unless a key names another functional. The film is modelled by 6 periodic cells, with no surface, which were chosen from 8 for a low energy, a wide gap and few dangling bonds. First the learned potential PET-MAD-S 1.6 quenched them from the melt at about 70 K/ps, with springs to keep hot anions from pairing. r²SCAN then aged each by keeping whichever of over 100 local disturbances lowered it, and r²SCAN+rVV10 relaxed it to zero stress. Plain r²SCAN then relaxed its atoms once more. Each site is a random Zr atom of a cell. The film only relaxes about the defect, and isn't melted or annealed with it, so an impurity that was there during growth may be bonded otherwise. Our plane-wave PAW DFT code relaxed each charge at fixed volume and spin, first in r²SCAN (500 eV) from distorted starts and from the neighbouring charges' structures, and then in HSE06 (450 eV) from the best of those, at Γ. Spin–orbit coupling and zero-point motion are left out. Charged cells have Kumagai and Oba's correction, and vertical levels that of Gake et al., both in our own code, with the film's dielectric constants from perturbation theory in r²SCAN, at Γ in one to three of its cells.", "known_error": "In our tests, mostly on vacancies, H and main-group guests in oxides and nitrides, a site's thermodynamic level in HSE06 moved by 0.05 eV in VASP at the same structures (root mean square), by 0.2 in a cell four times as large, and by 0.2 with 60% more starts, which moved a mean of six sites by 0.1. Most hardly moved, and a few by 1 eV or more. Those starts moved HSE06's vertical levels by 0.4 eV, and formation energies in both HSE06 and r²SCAN by 0.2, apart from two sites in Si₃N₄. Where we compared them, HSE06's gaps of such cells lay from about 1.5 eV under measured ones (SiO₂ and AlN) to about 1 over (Nb₂O₅), so whether a level near an edge is in a real film's gap isn't settled.", "check_against_measurements": "In HSE06, eleven vertical levels in amorphous oxides were 0.9 eV from measured absorption, photoemission and detrapping energies (root mean square), which misses our bar of 0.6, though an absorption also has the attraction that these leave out. The error in a change was 1.2 eV, against 2.1 for predicting none. HSE06's thermodynamic levels in two silicate glasses failed against redox potentials in melts: under 80% of pairs were in order, and changes were worse than predicting none. A melt compensates each charge and these cells don't, and the errors follow the defect's charge, by about 1 eV for each unit.", "definitions": "A level is the Fermi level at which two relaxed charges are equal in energy, whatever barrier lies between them. A vertical level keeps the atoms of its first charge, and has no attraction between electron and hole. Each method's edges are its own highest filled and lowest empty levels of the same cell with nothing added. They can be tail states, and they and the film's own traps can lie on the miscoordinated atoms that a fast quench leaves. U is the level at which a charge gains an electron less that at which it loses one. It is given only at sites where every carrier is on or beside the defect, and the spin on the Y changes in both steps with no bond between anions made or broken, so its mean needn't be the difference of the mean levels. A carrier counts as spread if under about half of it lies in a sphere of 15 atoms' volume. So small a cell can't hold a shallow, hydrogen-like state. A state with no unpaired electron is spin-restricted. Each method has its own state of each charge, which is the lowest that it found, except that one with a spread carrier has to be 0.7 eV lower to count, and one with a carrier trapped elsewhere 0.5 eV. Charges that weren't tried can be lower, as the film itself can trap further carriers. A bond is any contact within 0.45 Å of the covalent radii's sum that no third atom bridges at over 80°. Formation energies have the Fermi level at the method's own valence edge, and exchange atoms with hcp Y and ω-Zr. They leave out what the glass itself gained, where undoing the defect shows a gain. If the Y held all the change, its formal valence would be the charge plus 4.", "charges_tried": ["0", "−1"], "sites": 6, "levels": [{"charges": "0/−1", "above_valence_edge_in_hse06_ev": {"mean": 1.11, "standard_deviation": 0.33, "sites": 6}, "below_conduction_edge_in_hse06_ev": {"mean": 4.46, "standard_deviation": 0.29, "sites": 6}, "above_valence_edge_by_site_in_hse06_ev": [1.3, 1.24, 0.64, 0.86, 1.08, 1.55], "above_valence_edge_in_r2scan_ev": {"mean": 0.4, "standard_deviation": 0.28, "sites": 6}, "notes_on_hse06": ["At all 6 sites the spin changes on the atoms beside the Y, and hardly on the Y itself."]}], "vertical_levels": [{"from_charge": "0", "to_charge": "−1", "above_valence_edge_in_hse06_ev": {"mean": 2.82, "standard_deviation": 0.43, "sites": 6}, "below_conduction_edge_in_hse06_ev": {"mean": 2.74, "standard_deviation": 0.39, "sites": 6}, "above_valence_edge_by_site_in_hse06_ev": [3.0, 3.11, 2.22, 2.41, 2.84, 3.36]}, {"from_charge": "−1", "to_charge": "0", "above_valence_edge_in_hse06_ev": {"mean": 0.12, "sites": 1}, "below_conduction_edge_in_hse06_ev": {"mean": 5.56, "sites": 1}, "above_valence_edge_by_site_in_hse06_ev": [null, null, null, null, null, 0.12], "notes_on_hse06": ["At 5 of the 6 sites there is no value, as a carrier lay away from the defect, the orbital nearest the gap wasn't the defect's, the changed state wasn't found on it, or a calculation failed. The mean leaves such sites out."]}], "states_in_hse06": [{"charge": "0", "sites_by_where_its_carriers_lie": {"on or beside the defect": 6}, "sites_where_it_is_the_lowest_of_the_charges_tried_somewhere_in_the_gap": 6, "sites_by_unpaired_electrons": {"1": 6}, "sites_by_element_with_most_spin": {"O": 6}, "spin_on_the_added_Y_where_the_state_has_unpaired_electrons": {"mean": 0.0, "standard_deviation": 0.0, "sites": 6}, "bonds_of_the_added_Y": {"O": {"mean_number": 6.3, "mean_length_angstrom": 2.31}}, "formation_energy_in_r2scan_ev": {"mean": 2.15, "standard_deviation": 0.25, "sites": 6}}, {"charge": "−1", "sites_where_it_is_the_lowest_of_the_charges_tried_somewhere_in_the_gap": 6, "sites_by_unpaired_electrons": {"0": 6}, "bonds_of_the_added_Y": {"O": {"mean_number": 6.0, "mean_length_angstrom": 2.28}}, "formation_energy_in_r2scan_ev": {"mean": 2.54, "standard_deviation": 0.4, "sites": 6}}], "film": {"cells": 6, "atoms_in_a_cell": {"O": 72, "Si": 18, "Zr": 18}, "atoms_of_all_its_cells_by_number_of_bonds_in_r2scan": {"O": {"2": 202, "3": 216, "4": 14}, "Si": {"4": 105, "5": 3}, "Zr": {"5": 14, "6": 57, "7": 35, "8": 2}}, "density_in_r2scan_rvv10_g_per_cm3": 3.78, "static_dielectric_constant_in_r2scan": 10.42, "electronic_dielectric_constant_in_r2scan": 3.32, "gap_in_hse06_ev": 5.57, "gap_in_r2scan_ev": 4.33, "cells_found_to_trap_one_hole_stably_with_nothing_added_in_hse06": "6 of 6", "level_of_that_hole_above_valence_edge_in_hse06_ev": {"mean": 0.85, "standard_deviation": 0.1, "sites": 6}, "cells_found_to_trap_one_electron_stably_with_nothing_added_in_hse06": "6 of 6", "level_of_that_electron_above_valence_edge_in_hse06_ev": {"mean": 5.01, "standard_deviation": 0.16, "sites": 6}}, "run_times": ["a batch of r²SCAN relaxations in our DFT code, 49 runs (108 atoms): 12 to 471 s each on 16 vCPUs (AMD EPYC).", "a batch of HSE06 relaxations in our DFT code, 24 runs (108 atoms): 37 to 1,115 s each on 16 vCPUs (AMD EPYC).", "a batch of HSE06 single points in our DFT code, 6 runs (108 atoms): 31 to 182 s each on 16 vCPUs (AMD EPYC)."]}